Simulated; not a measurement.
{"material": "amorphous Be₀.₈Ti₀.₂O₁.₀₃N₀.₁₁ on GaN", "family": "amorphous insulators on GaN and silicon carbide", "design": {"channel": "GaN", "host": "Be", "guest": "Ti", "share": 0.2, "nitrogen": 0.1}, "what": "one cell of amorphous Be₀.₈Ti₀.₂O₁.₀₃N₀.₁₁", "formula": "Be52Ti13N8O66", "method": "Quenched from the melt with the learned potential PET-MAD, which also gave the vibrations, and relaxed with its cell in r²SCAN (our DFT code). The gap with vibrations is from one snapshot, so its difference from the gap at rest is noisy. A gap is at Γ. It passes over one filled level for every 20 anions, and up to as many empty ones that are spread over fewer than ten atoms. The optical permittivity is from r²SCAN in VASP.", "check_against_measurements": {"summary": "Barriers for holes were compared with 18 photoemission values from three groups, mostly of simple oxides on GaN. A change of insulator within one group's values was 0.63 eV off, against 1.03 eV for predicting no change, but among the metal oxides alone it was hardly better than predicting no change. Barriers for electrons failed the same check (1.6 eV off, no better than no change), and oxynitrides, the interface's own dipole and the other properties are unchecked.", "properties": {"barrier for holes": {"bar": "missed, with an error in a change of 0.63 eV, where 0.5 was allowed and predicting no change gives 1.03", "least_change_taken_as_resolved": "0.65 eV"}}, "failed": {"barrier for electrons": "an error in a change of 1.63 eV, against a bar of 0.50 and 1.60 for predicting no change"}}, "known_limit": "Against 12 measured cases on GaN and SiC, ten of this method's conduction edges were within about 0.8 eV, as often high as low. MgO's was about 3 eV too low, and that of an oxide of Al and Ti 1.5 eV too high. So a change in the barrier for electrons between insulators was no better than predicting none.", "caveats": ["By our own rule, a cell is partly crystallised if its cations' strongest Bragg peak is over half a perfect crystal's. Glassy ones have 0.15 to 0.4 of it, and some lie between.", "The hybrid's gaps of these glasses can miss those of real films by about 2 eV either way. Silica's is 9.9 eV against a measured 8.9 (Afanas'ev and Stesmans, 2000), and MgO's barriers on GaN are 2.3 eV for holes and 0.1 for electrons, against a measured 1.2 and 2.8 (Supardan and colleagues, 2019)."], "quench_ps": 15.0, "partly_crystallised": false, "density_g_cm3": 2.794, "optical_permittivity_zz": 3.501, "gap_ev": {"r2scan": 3.557, "hse06": 4.738, "dielectric_dependent_pbe0": 5.851, "dielectric_dependent_pbe0_with_vibrations": 5.646}, "cations": {"Be": {"anions_around": 3.519, "median_bond_angstrom": 1.61}, "Ti": {"anions_around": 5.154, "median_bond_angstrom": 1.917}}, "largest_force_left_ev_angstrom": 0.044, "structure_from_learned_potential": {"lattice_angstrom": [[11.039, 0.0, 0.0], [0.0, 11.039, 0.0], [0.0, 0.0, 11.039]], "sites_fractional": [["O", 0.5244, 0.9453, 0.3404], ["Be", 0.7997, 0.156, 0.7686], ["Be", 0.4998, 0.9514, 0.8058], ["Be", 0.5754, 0.122, 0.6353], ["O", 0.0839, 0.6181, 0.9665], ["O", 0.1703, 0.4842, 0.1479], ["Be", 0.9392, 0.9794, 0.598], ["Be", 0.9358, 0.3648, 0.7694], ["O", 0.5472, 0.3438, 0.6235], ["Ti", 0.5307, 0.6227, 0.148], ["O", 0.325, 0.9075, 0.2257], ["O", 0.3827, 0.8792, 0.8427], ["Ti", 0.5008, 0.3001, 0.8115], ["Be", 0.0996, 0.7445, 0.2696], ["O", 0.1741, 0.6872, 0.5446], ["Be", 0.7242, 0.9432, 0.8751], ["O", 0.4776, 0.0991, 0.738], ["Ti", 0.6571, 0.7335, 0.7113], ["O", 0.0836, 0.182, 0.5042], ["Be", 0.3257, 0.6764, 0.536], ["O", 0.398, 0.5536, 0.4972], ["O", 0.2039, 0.3944, 0.5426], ["O", 0.9109, 0.0004, 0.4587], ["Be", 0.1949, 0.7132, 0.9229], ["O", 0.6393, 0.3561, 0.8648], ["Be", 0.3585, 0.0802, 0.6588], ["O", 0.5051, 0.7182, 0.0187], ["Be", 0.235, 0.9934, 0.2981], ["Ti", 0.6458, 0.1512, 0.1938], ["Be", 0.2817, 0.217, 0.2557], ["Be", 0.9061, 0.595, 0.6894], ["Be", 0.2575, 0.8071, 0.1465], ["N", 0.0121, 0.0981, 0.0187], ["O", 0.9156, 0.496, 0.7973], ["N", 0.5952, 0.6989, 0.5248], ["O", 0.1778, 0.7731, 0.7822], ["O", 0.0248, 0.3269, 0.672], ["O", 0.5835, 0.6254, 0.8019], ["O", 0.8556, 0.6861, 0.0019], ["Ti", 0.0124, 0.0887, 0.8492], ["Be", 0.0912, 0.4481, 0.6343], ["O", 0.4928, 0.7264, 0.2798], ["O", 0.6888, 0.9311, 0.4891], ["Be", 0.0521, 0.5155, 0.2255], ["Be", 0.026, 0.5799, 0.8372], ["Be", 0.3538, 0.7731, 0.3137], ["O", 0.8053, 0.0578, 0.8781], ["Be", 0.2794, 0.5701, 0.1932], ["Be", 0.3067, 0.9215, 0.9482], ["O", 0.586, 0.5004, 0.3574], ["O", 0.3499, 0.6899, 0.6838], ["Be", 0.7721, 0.3615, 0.9036], ["Be", 0.814, 0.5696, 0.079], ["O", 0.7618, 0.8189, 0.8169], ["O", 0.7837, 0.6467, 0.641], ["O", 0.1464, 0.535, 0.7401], ["Be", 0.162, 0.3419, 0.1825], ["Be", 0.0425, 0.819, 0.7566], ["Be", 0.1959, 0.6628, 0.6894], ["O", 0.5918, 0.9415, 0.9183], ["Be", 0.1659, 0.4089, 0.4066], ["Be", 0.7153, 0.5249, 0.2962], ["Be", 0.0036, 0.2039, 0.6185], ["O", 0.6942, 0.5764, 0.1625], ["Be", 0.5242, 0.5948, 0.4395], ["O", 0.8615, 0.2697, 0.8353], ["O", 0.3391, 0.1079, 0.329], ["O", 0.0186, 0.9163, 0.8757], ["Be", 0.3044, 0.8408, 0.736], ["N", 0.4237, 0.2446, 0.9464], ["O", 0.7177, 0.0756, 0.3212], ["Be", 0.7913, 0.9536, 0.3883], ["O", 0.4067, 0.523, 0.1635], ["O", 0.5575, 0.8755, 0.6834], ["Be", 0.8505, 0.0778, 0.0187], ["Be", 0.2443, 0.4614, 0.8195], ["O", 0.5918, 0.2886, 0.2422], ["Be", 0.5317, 0.3745, 0.3339], ["O", 0.8171, 0.8416, 0.3008], ["Be", 0.0671, 0.6151, 0.4697], ["O", 0.3167, 0.0492, 0.9898], ["O", 0.5285, 0.1067, 0.5026], ["O", 0.0638, 0.4986, 0.3683], ["Be", 0.5686, 0.843, 0.2555], ["O", 0.8146, 0.4272, 0.0228], ["N", 0.3835, 0.4391, 0.7572], ["O", 0.8574, 0.9422, 0.0781], ["O", 0.6439, 0.8572, 0.1409], ["Be", 0.8787, 0.7273, 0.3513], ["Ti", 0.054, 0.0524, 0.3977], ["Be", 0.0887, 0.1616, 0.1342], ["O", 0.2118, 0.3201, 0.3181], ["O", 0.9876, 0.5417, 0.5701], ["O", 0.7853, 0.1846, 0.0987], ["O", 0.6985, 0.1784, 0.6714], ["Be", 0.281, 0.9036, 0.5099], ["Be", 0.0851, 0.8166, 0.5039], ["O", 0.218, 0.8293, 0.0132], ["O", 0.4345, 0.3182, 0.4192], ["Be", 0.4119, 0.1764, 0.4523], ["Be", 0.1754, 0.506, 0.0023], ["Be", 0.859, 0.7335, 0.8735], ["Ti", 0.5413, 0.8528, 0.5155], ["O", 0.0307, 0.7876, 0.1519], ["O", 0.8124, 0.3953, 0.2952], ["Be", 0.685, 0.307, 0.6114], ["Be", 0.9838, 0.6656, 0.0674], ["Ti", 0.4192, 0.5981, 0.8104], ["O", 0.1574, 0.1452, 0.8181], ["O", 0.1895, 0.3862, 0.924], ["O", 0.5019, 0.0776, 0.1425], ["Ti", 0.4006, 0.3987, 0.5667], ["O", 0.0179, 0.8694, 0.6225], ["Ti", 0.8597, 0.3337, 0.1503], ["O", 0.3671, 0.7992, 0.4616], ["Ti", 0.255, 0.2209, 0.9554], ["Ti", 0.0238, 0.9247, 0.047], ["O", 0.9326, 0.0975, 0.681], ["Be", 0.2011, 0.2497, 0.5428], ["Be", 0.7305, 0.6459, 0.5138], ["Ti", 0.8782, 0.4636, 0.4459], ["N", 0.1653, 0.9364, 0.4289], ["O", 0.3228, 0.1935, 0.5753], ["Be", 0.7799, 0.8661, 0.1684], ["O", 0.9628, 0.7006, 0.781], ["N", 0.8053, 0.6055, 0.3976], ["Be", 0.6148, 0.0357, 0.4156], ["O", 0.7842, 0.3809, 0.5473], ["Be", 0.4274, 0.013, 0.2524], ["N", 0.2261, 0.2251, 0.1196], ["Be", 0.4327, 0.1161, 0.0247], ["O", 0.1038, 0.0509, 0.2353], ["O", 0.9426, 0.5635, 0.1632], ["O", 0.0187, 0.7339, 0.3923], ["O", 0.0158, 0.2954, 0.1753], ["O", 0.2931, 0.5971, 0.9214], ["N", 0.2388, 0.6999, 0.2469], ["O", 0.31, 0.9492, 0.6353], ["Be", 0.5768, 0.8404, 0.0163]]}, "structure_after_r2scan": {"lattice_angstrom": [[11.289, -0.047, -0.207], [-0.047, 10.811, 0.048], [-0.207, 0.048, 11.003]], "sites_fractional": [["O", 0.5234, 0.9445, 0.3418], ["Be", 0.7993, 0.1553, 0.765], ["Be", 0.506, 0.9443, 0.8074], ["Be", 0.5807, 0.1232, 0.6372], ["O", 0.0881, 0.6167, 0.9632], ["O", 0.1712, 0.483, 0.1465], ["Be", 0.936, 0.9792, 0.596], ["Be", 0.9439, 0.3611, 0.7715], ["O", 0.5528, 0.3556, 0.6279], ["Ti", 0.5325, 0.6164, 0.1507], ["O", 0.3213, 0.9087, 0.2309], ["O", 0.391, 0.8719, 0.8459], ["Ti", 0.5037, 0.2999, 0.8173], ["Be", 0.1006, 0.7501, 0.2752], ["O", 0.1757, 0.6883, 0.5433], ["Be", 0.7258, 0.9338, 0.8857], ["O", 0.4881, 0.1025, 0.7417], ["Ti", 0.6612, 0.7295, 0.704], ["O", 0.0979, 0.1725, 0.5231], ["Be", 0.3287, 0.6785, 0.5395], ["O", 0.4029, 0.5614, 0.4929], ["O", 0.2056, 0.397, 0.5452], ["O", 0.9114, 0.0069, 0.4546], ["Be", 0.2009, 0.7123, 0.9222], ["O", 0.6474, 0.3413, 0.8694], ["Be", 0.3699, 0.0839, 0.6617], ["O", 0.5066, 0.687, 0.9992], ["Be", 0.2346, 0.995, 0.3046], ["Ti", 0.6401, 0.1622, 0.1899], ["Be", 0.2747, 0.2129, 0.2589], ["Be", 0.9075, 0.5925, 0.683], ["Be", 0.2532, 0.8066, 0.1492], ["N", 0.9879, 0.0776, 0.036], ["O", 0.9207, 0.4937, 0.7938], ["N", 0.5995, 0.7046, 0.5157], ["O", 0.1796, 0.7783, 0.782], ["O", 0.029, 0.3258, 0.6751], ["O", 0.5855, 0.6192, 0.7884], ["O", 0.8732, 0.7014, 0.9976], ["Ti", 0.9975, 0.0869, 0.8616], ["Be", 0.0951, 0.4475, 0.6344], ["O", 0.4791, 0.7162, 0.2901], ["O", 0.6926, 0.9391, 0.4905], ["Be", 0.0587, 0.517, 0.2255], ["Be", 0.0318, 0.5788, 0.8307], ["Be", 0.3454, 0.7736, 0.3213], ["O", 0.7952, 0.0588, 0.8758], ["Be", 0.279, 0.5691, 0.1974], ["Be", 0.314, 0.9156, 0.9487], ["O", 0.5848, 0.5117, 0.3424], ["O", 0.3482, 0.6925, 0.6874], ["Be", 0.779, 0.3571, 0.9021], ["Be", 0.8195, 0.5766, 0.0759], ["O", 0.7647, 0.8162, 0.8129], ["O", 0.7846, 0.6432, 0.6354], ["O", 0.1487, 0.5368, 0.7393], ["Be", 0.1587, 0.3391, 0.1802], ["Be", 0.0454, 0.8206, 0.7521], ["Be", 0.1987, 0.6653, 0.6891], ["O", 0.5954, 0.9259, 0.9212], ["Be", 0.1667, 0.4075, 0.408], ["Be", 0.7166, 0.5265, 0.2897], ["Be", 0.0147, 0.1966, 0.6301], ["O", 0.6993, 0.578, 0.154], ["Be", 0.5166, 0.6137, 0.4152], ["O", 0.8711, 0.2648, 0.8394], ["O", 0.3438, 0.1104, 0.3332], ["O", 0.0014, 0.9085, 0.8737], ["Be", 0.3076, 0.8407, 0.7382], ["N", 0.4247, 0.2499, 0.9498], ["O", 0.711, 0.0818, 0.3174], ["Be", 0.7896, 0.9604, 0.3887], ["O", 0.4044, 0.5228, 0.1658], ["O", 0.56, 0.875, 0.6833], ["Be", 0.829, 0.0815, 0.0196], ["Be", 0.252, 0.4703, 0.8238], ["O", 0.5822, 0.2977, 0.2387], ["Be", 0.5252, 0.3833, 0.3297], ["O", 0.8115, 0.8466, 0.2977], ["Be", 0.0675, 0.6143, 0.4674], ["O", 0.3224, 0.0492, 0.9812], ["O", 0.53, 0.1075, 0.5039], ["O", 0.065, 0.4969, 0.3677], ["Be", 0.5504, 0.8349, 0.2617], ["O", 0.8205, 0.4357, 0.0151], ["N", 0.3885, 0.4454, 0.7608], ["O", 0.8069, 0.937, 0.0673], ["O", 0.6183, 0.826, 0.1459], ["Be", 0.8775, 0.7317, 0.3509], ["Ti", 0.0597, 0.0519, 0.4075], ["Be", 0.0826, 0.1544, 0.1351], ["O", 0.2088, 0.3179, 0.3187], ["O", 0.9889, 0.5418, 0.5666], ["O", 0.7768, 0.1945, 0.0954], ["O", 0.7023, 0.1824, 0.6658], ["Be", 0.2839, 0.9058, 0.5154], ["Be", 0.0891, 0.816, 0.505], ["O", 0.2389, 0.8169, 0.0133], ["O", 0.4371, 0.3267, 0.4197], ["Be", 0.4163, 0.1827, 0.4531], ["Be", 0.18, 0.5049, 0.0007], ["Be", 0.8698, 0.738, 0.8616], ["Ti", 0.5445, 0.8595, 0.5149], ["O", 0.0373, 0.7951, 0.1503], ["O", 0.8137, 0.3929, 0.2905], ["Be", 0.685, 0.3145, 0.6104], ["Be", 0.9955, 0.6602, 0.0618], ["Ti", 0.4258, 0.6064, 0.822], ["O", 0.1388, 0.1447, 0.8384], ["O", 0.1939, 0.3853, 0.9215], ["O", 0.5013, 0.076, 0.144], ["Ti", 0.4082, 0.4072, 0.57], ["O", 0.0203, 0.8721, 0.6174], ["Ti", 0.8645, 0.34, 0.1459], ["O", 0.3693, 0.8048, 0.4675], ["Ti", 0.2552, 0.222, 0.9577], ["Ti", 0.9681, 0.904, 0.0418], ["O", 0.9323, 0.0939, 0.6845], ["Be", 0.2103, 0.2513, 0.552], ["Be", 0.7291, 0.6441, 0.5072], ["Ti", 0.8782, 0.4633, 0.4444], ["N", 0.1688, 0.9303, 0.4301], ["O", 0.3342, 0.2017, 0.5808], ["Be", 0.7498, 0.8626, 0.172], ["O", 0.9671, 0.7001, 0.7718], ["N", 0.8044, 0.6069, 0.3929], ["Be", 0.6161, 0.0414, 0.4152], ["O", 0.782, 0.3857, 0.5432], ["Be", 0.4251, 0.0153, 0.2546], ["N", 0.2207, 0.2197, 0.118], ["Be", 0.4335, 0.1167, 0.0245], ["O", 0.1118, 0.0685, 0.2534], ["O", 0.9489, 0.5637, 0.1598], ["O", 0.016, 0.7358, 0.3902], ["O", 0.0163, 0.2939, 0.1689], ["O", 0.2919, 0.5924, 0.9199], ["N", 0.233, 0.6972, 0.2539], ["O", 0.3119, 0.9552, 0.6408], ["Be", 0.5685, 0.8184, 0.0087]]}, "run_times": ["r²SCAN and HSE06 on the channel's crystal in our DFT code (4 atoms): 11 s on 16 vCPUs (Intel Xeon).", "melt, quench and vibrations of the glass with PET-MAD, 6 runs (139 atoms): 2,732 to 3,923 s each on 4 vCPUs (AMD EPYC, Intel Xeon).", "r²SCAN relaxation of the glass in our DFT code, 6 runs (139 atoms): 199 to 431 s each on 16 vCPUs (AMD EPYC, Intel Xeon).", "levels of the glass in our DFT code, once with HSE06 and twice with dielectric-dependent PBE0, 6 runs (139 atoms): 222 to 507 s each on 16 vCPUs (AMD EPYC, Intel Xeon).", "melt and quench of the insulator on the channel with PET-MAD, 10 runs (316 atoms): 957 to 1,997 s each on 16 vCPUs (AMD EPYC, Intel Xeon).", "r²SCAN relaxation of the stack in our DFT code, 10 runs (406 atoms): 292 to 930 s each on 16 vCPUs (AMD EPYC, Intel Xeon)."]}